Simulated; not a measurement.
{"formula": "Ga2Sn", "space_group": "I4/mmm", "property": "Bader charges", "method": {"name": "r²SCAN, with Bader's analysis of the density", "program": "our DFT code", "known_error": "In our tests on over 100 crystals, our DFT code's and VASP's mean charges of an element differed by 0.01 e in the median, and by about 0.3 e at most, in perchlorates, where our DFT code's match a calculation with all the electrons."}, "notes": ["A Bader charge is not an oxidation state: in a salt it's usually smaller, and in an alloy it also counts how the atoms share the space.", "Our own script averages the atoms' charges, and gives any maximum of the density on a bond between two like atoms of a non-metal or metalloid to those atoms.", "Electrons between the atoms, as in an electride, count as an atom's unless the density has a maximum there.", "The values leave out spin–orbit coupling.", "The remaining notes are on the crystal's structure and ground state.", "r²SCAN puts grey tin, the reference for Sn, about 0.1 eV per atom too far below white tin, the metal (against the real difference in Mehl et al., arXiv:2010.07168). So a metal's formation energy can be about 0.1 eV too high for each Sn atom, as our fit to measured intermetallics also finds, with a wide scatter. That changes its energy above the hull only where elemental Sn is a competing phase."], "caution": "The crystal's structure or ground state is in some doubt; see the notes after the results.", "structure": {"cell": {"a": 3.263, "c": 11.927}, "sites": [["Ga", "4e", 0, 0, 0.3201], ["Sn", "2a", 0, 0, 0]], "relaxed_in": "r²SCAN", "starting_structure": "a calculated one from the Alexandria database"}, "values": {"mean_charges_e": {"Ga": -0.02, "Sn": 0.04}, "mean_basin_volumes_Å3": {"Ga": 19.3, "Sn": 24.9}}, "ground_state": {"method": "r²SCAN", "program": "our DFT code", "energy_above_hull_meV_per_atom": 199, "magnetic_order": "none"}, "notes_on_the_results": {"notes": ["The remaining notes are on the crystal's structure and ground state.", "The crystal's relaxation moved far from the starting structure."]}, "run_times": {"this_property": ["Our DFT code, r²SCAN single point with Bader charges (3 atoms, 4,000 k-points): 14 s on 4 vCPUs (AMD EPYC)."]}}